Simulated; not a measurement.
{"formula": "OsSbSe", "space_group": "P2_1/c", "property": "point defect", "of": {"defect": "S on Se's site"}, "method": {"name": "r²SCAN supercell at one k-point, searched from several starting structures in PBEsol, corrected for its size, and set against HSE06's band edges", "program": "VASP 6.6.1, with our DFT code for the band edges and the permittivity, and pydefect 0.10.1 for the correction"}, "notes": ["Charges from +2 to −2 were calculated, in a supercell of 48 atoms whose images lie 9.5 Å apart. There, at one mean-value k-point, away from Γ, VASP relaxed 17 defect structures with PBEsol, and then, with r²SCAN, the best at each charge that the defect held. A relaxation stops, often at its first step in the second functional, once it is predicted to gain under 4 meV more in the first or 8 meV in the second, and that gain is counted. One that runs out of steps may have up to 50 meV left. The size correction (after Kumagai and Oba) uses a static permittivity of 24 to 26 by axis.", "The remaining notes are on the crystal's structure and ground state.", "The gap in r²SCAN is typically 20 to 30% too narrow, by our tests.", "With spin–orbit coupling a gap in r²SCAN is usually too narrow, so it needn't be nearer the real one than the gap without."], "caution": "Some of these results are doubtful; see the notes after them.", "values": {"host_band_gap_eV": 1.79, "stable_charges": [0], "further_charges_may_be_stable": true, "transition_levels": [], "formation_energy_with_fermi_level_at_valence_band_top_eV": {"+1": 0.24, "0": 0.12}, "formation_energy_with_fermi_level_in_mid_gap_eV": 0.12, "growth_for_these_energies": {"favours_the_defect": "most", "chemical_potentials_from_elements_at_0_K_eV": {"S": -0.74, "Se": -0.46}, "in_equilibrium_with": ["solid OsSbS from the Materials Project"]}}, "structure": {"cell": {"a": 6.414, "b": 6.338, "c": 6.454, "beta": 112.8}, "sites": [["Os", "4e", 0.2131, 0.0053, 0.2001], ["Sb", "4e", 0.3553, 0.635, 0.121], ["Se", "4e", 0.1502, 0.1331, 0.8175]], "relaxed_in": "r²SCAN", "starting_structure": "a calculated one from the Materials Project"}, "ground_state": {"method": "r²SCAN", "program": "our DFT code", "energy_above_hull_meV_per_atom": 0, "magnetic_order": "none"}, "notes_on_the_results": {"notes": ["Aligned by the mean electrostatic potential, HSE06's valence-band top lies 0.37 eV below r²SCAN's, and its conduction-band bottom 0.18 eV above r²SCAN's, whose gap is 1.24 eV with the supercell's settings. These values leave out spin–orbit coupling, which narrows the ground state's gap by 0.12 eV. Unless it is said below, a deep level stays put while those edges move, so its depth changes by that edge's shift.", "No positive state was found to be stable in the gap (though the crossing (+1/0) lies only 0.13 eV inside the valence band).", "At a charge of 0, it has 3 Os at 2.36 to 2.43 Å and 1 Sb at 2.71 Å, where Se had 3 Os at 2.45 to 2.50 Å and 1 Sb at 2.74 Å. At a charge of −2, it has 3 Os at 2.46 to 2.52 Å and 1 Sb at 2.68 Å, where Se had 3 Os at 2.45 to 2.50 Å and 1 Sb at 2.74 Å.", "At a charge of −2, but for the move of the conduction-band bottom to HSE06's, electrons are bound hardly more deeply than in the perfect crystal, if at all, and may lie on the host. So that charge isn't counted. Whether a charge more negative than 0 is stable isn't known, since that turns on an energy that this method can't give.", "These numbers aren't settled, and are only for information. With the Fermi level at the valence-band top, the formation energy came out at 0.49 eV at a charge of +2 and 3.59 eV at −2. Counted from the valence-band top, the runs put the level (0/−2) at 1.73 eV.", "At a charge of +1, where it isn't stable, the last carriers may be the band's own, which only so small a cell holds near the defect. An electron that might trap itself beside it wasn't sought. Only the nearest neighbours are listed, so longer bonds may be left out."], "on_the_method": {"known_error": "This sort of defect wasn't checked systematically, but donors' levels deeper than 0.1 eV were 0.4 eV from measured ones on average, and anion vacancies' 0.6 eV; formation energies were 0.5 eV off for Schottky and Frenkel pairs, nearly all in halides, and a like calculation of neutral oxygen vacancies was 0.8 eV off."}}, "run_times": {"this_property": ["Our DFT code, r²SCAN single point (12 atoms, 40 k-points): 10 s on 4 vCPUs (Intel Xeon).", "Our DFT code, HSE06 single point with band energies (12 atoms, 72 k-points, bands at 7 k-points): 4.8 min on 16 vCPUs (Intel Xeon).", "Our DFT code, r²SCAN single point with band energies (12 atoms, 80 k-points, bands at 4 k-points): 17 s on 4 vCPUs (Intel Xeon).", "Our DFT code, r²SCAN DFPT Γ-point phonons, permittivity and Born charges with their ground state (12 atoms, 96 k-points, further k-points of its own for the field's response): 1.8 min on 16 vCPUs (Intel Xeon).", "pydefect, finite-size charge corrections, 17 runs: 2 to 3 s each on 4 vCPUs (AMD EPYC), summing to 39 s.", "Its runs, timed or not, include those on the perfect crystal, and any on an element, but not those behind its hull of competing phases."]}}